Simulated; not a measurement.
{"formula": "MgZrIn2", "space_group": "Cmmm", "property": "relaxed structure and formation energy", "method": {"name": "r²SCAN", "program": "dft", "known_error": "On alloys and other crystals with few anions or none in our tests, it missed measured formation enthalpies by 0.05 eV per atom and volumes by 1.5% on average. Its competing phases and elements may have used any of our builds. Put on one zero, their energies agreed within 0.13 meV per atom in nine of ten, but about one magnetic run in fifty ended in another state."}, "notes": ["A learned potential took the relaxation's first steps, and DFT finished it. No distortion of lower symmetry was looked for, except any that an order of spins or orbitals brings, so the crystal may be unstable against one.", "The hull is built from a list of measured and predicted phases of these elements, in the same method. Most of those were relaxed by a learned potential and then loosely by DFT, which in a few left the potential's cell as it was.", "In our tests the cohesive energies of 22 transition metals missed by 0.4 eV per atom on average, and a compound carries its elements' errors in proportion.", "The states at the Fermi level are averaged over about 0.1 eV.", "The formation energy is relative to hcp Mg, ω-Zr (lower in r²SCAN than its usual form) and tetragonal In."], "structure": {"cell": {"a": 6.312, "b": 8.858, "c": 3.145}, "sites": [["Mg", "2a", 0, 0, 0], ["Zr", "2b", 0.5, 0, 0], ["In", "4f", 0.25, 0.25, 0.5]], "relaxed_in": "r²SCAN", "before_relaxation": {"source": "a calculated one from the Alexandria database", "space_group": "Cmmm", "cell": {"a": 6.337, "b": 8.919, "c": 3.158}, "sites": [["Mg", "2a", 0, 0, 0], ["Zr", "2b", 0.5, 0, 0], ["In", "4f", 0.25, 0.25, 0.5]]}}, "values": {"formation_energy_eV_per_atom": -0.302, "energy_above_hull_meV_per_atom": 71, "cohesive_energy_eV_per_atom": 3.35, "band_gap_eV": 0.0, "states_at_fermi_level_per_eV_per_atom": 0.37, "unenhanced_sommerfeld_coefficient_mJ_per_K2_per_mol_of_atoms": 0.88, "density_g_per_cm3": 6.52, "volume_Å3_per_atom": 21.98, "magnetic_order": "none", "dimensions_of_bonding": 3, "is_polar": false, "nearest_neighbours_Å": {"Mg–In": 3.14, "Zr–In": 3.14}, "neighbours": {"Mg": "8 In at 3.14 Å, 2 Mg at 3.14 Å and 2 Zr at 3.16 Å [cuboctahedron]", "Zr": "8 In at 3.14 Å, 2 Zr at 3.14 Å and 2 Mg at 3.16 Å [cuboctahedron]", "In": "4 Mg at 3.14 Å, 4 Zr at 3.14 Å and 4 In (2 at 3.14 and 2 at 3.16 Å) [cuboctahedron]"}, "lowest_mixture_of_other_formulas": [{"formula": "Mg3Zr2In3", "space_group": "Pmmm", "share_of_atoms": 0.4, "formation_energy_eV_per_atom": -0.338, "structure_is_by_analogy": true}, {"formula": "ZrIn2", "space_group": "I4_1/amd", "share_of_atoms": 0.3, "formation_energy_eV_per_atom": -0.4, "structure_is_from": "the Materials Project"}, {"formula": "Mg2ZrIn3", "space_group": "Cmmm", "share_of_atoms": 0.3, "formation_energy_eV_per_atom": -0.287, "structure_is_from": "Alexandria"}], "energy_above_that_mixture_meV_per_atom": 39}, "notes_on_the_results": {"notes": ["The crystal lies 71 meV per atom above another structure of this formula, one from Alexandria in space group P4/mmm. That structure has a formation energy of −0.374 eV per atom and 21.4 Å³ per atom, and is listed with 4 atoms in its primitive cell. On its own mesh of k-points, that structure's gap is zero in r²SCAN.", "No lower state came from starting with parallel or opposed spins."]}, "run_times": {"relaxation_and_ground_state": ["The learned potential PET-MAD, first guess at the structure, which DFT may not use (4 atoms): 6 s on 4 vCPUs (AMD EPYC).", "r²SCAN single point, 10 runs: from 4 s (4 atoms, 336 k-points, light settings) to 14 s (8 atoms, 168 k-points, spin-polarised, light settings) on 4 vCPUs (Intel Xeon), summing to 80 s.", "r²SCAN single point (8 atoms, 216 k-points, spin-polarised, light settings): 6 s on 16 vCPUs (AMD EPYC).", "r²SCAN relaxation (4 atoms, 432 k-points, 5 steps): 9 s on 4 vCPUs (Intel Xeon).", "r²SCAN relaxation (4 atoms, 2,448 k-points, 5 steps): 16 s on 16 vCPUs (Intel Xeon).", "r²SCAN single point with band energies (4 atoms, 540 k-points, bands at 403 k-points): 11 s on 4 vCPUs (Intel Xeon).", "Together these used 13 vCPU-minutes."]}}